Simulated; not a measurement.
{"formula": "InSnCl3", "space_group": "R3c", "property": "refractive index and optical absorption", "method": {"name": "r²SCAN+rVV10 by independent particles, moved to HSE06's gap, without excitons, local fields, phonons or spin–orbit coupling", "program": "dft", "known_error": "In our tests on 54 crystals with direct gaps over 1.2 eV, it missed the refractive index measured below the gap by 3% on average, while Abbe numbers were about a quarter too high, and absorption near the edge was often only half the measured."}, "notes": ["The onsets share the error of HSE06's gap. In our tests on 31 oxides and halides of Zn, Cd, Ga, In, Ge, Sn or Sb, HSE06's gap was nearly always narrower than the measured one, by 0.55 eV on average.", "If this is a halide perovskite, its gap with the coupling is far too narrow: in our tests by 0.5 eV with germanium, and in static cubic cells by 1.1 to 2.1 with tin and 1.5 with lead.", "Coordinates of k are in the reciprocal axes of the conventional cell.", "The remaining notes are on the crystal's structure and ground state.", "The gap of a halide in r²SCAN+rVV10 is typically 25 to 35% too narrow, by our tests."], "caution": "The crystal's structure or ground state is in some doubt; see the notes after the results.", "structure": {"cell": {"a": 8.131, "c": 15.473}, "sites": [["In", "6a", 0, 0, 0], ["Sn", "6a", 0, 0, 0.2543], ["Cl", "18b", 0.0949, 0.4057, 0.3153]], "relaxed_in": "r²SCAN+rVV10", "starting_structure": "a calculated one from the Alexandria database"}, "values": {"refractive_index_at_long_wavelengths": 2.16, "electronic_permittivity": 4.68, "refractive_index_at_589_nm": 2.28, "refractive_index_at_589_nm_by_polarisation": {"across c": 2.24, "along c": 2.35}, "birefringence_at_long_wavelengths": 0.073, "birefringence_at_589_nm": 0.109, "abbe_number": 13, "onset_of_direct_absorption_at_1_per_μm_eV": 3.83, "onset_above_band_gap_eV": 0.13, "onset_of_direct_absorption_at_10_per_μm_eV": 3.92, "direct_absorption_at_589_nm_per_μm": 0, "efficiency_of_an_ideal_solar_cell_0.5_μm_thick_by_direct_absorption_percent": 0.2}, "ground_state": {"method": "r²SCAN+rVV10", "program": "dft", "energy_above_hull_meV_per_atom": 56, "magnetic_order": "none"}, "notes_on_the_results": {"notes": ["Every transition is moved up by 0.50 eV, which makes the least direct gap 3.77 eV, as in HSE06. The band gap in HSE06 is 3.70 eV, and without phonons nothing is absorbed between the two.", "The transition across r²SCAN+rVV10's least direct gap, at a point near k = (0, 0.55, 0.69), is weak: its Kane energy 2|p|²/m is 0.03 eV, as a mean over polarisations (0.05 across c and 0.00 along c). The first transition at that point whose mean Kane energy is 1 eV or more lies 0.38 eV higher.", "The polarisations' onsets lie close together: their spread, from where one reaches 1 per μm to where all do, is 0.01 eV.", "Up to 11 eV, the mean ε₂, smoothed by 0.1 eV, has 5 peaks, of which the lowest in energy and the most prominent are 6.6 at 4.2 eV, 6.4 at 4.8 eV, 8.1 at 6.1 eV and 4.9 at 7.6 eV.", "Spin–orbit coupling, which is left out, narrows the band gap by 0.05 eV, but hardly changes the least direct one.", "The remaining notes are on the crystal's structure and ground state.", "The crystal's relaxation moved far from the starting structure.", "Another structure of this formula, one from the Materials Project in space group Fmm2, lies 9 meV per atom below the crystal."]}, "run_times": {"this_property": ["HSE06 single point with band energies (10 atoms, 3×3×3 k-mesh, bands at 5 k-points): 13 s on 16 vCPUs (AMD EPYC).", "r²SCAN+rVV10 single point with independent-particle optics (10 atoms, 4×4×4 k-mesh, 101 bands, k·p interpolation between the k-points): 65 s on 4 vCPUs (Intel Xeon).", "r²SCAN+rVV10 single point with independent-particle optics (10 atoms, 4×4×4 k-mesh, 1 k-point for the optics, 23 empty bands): 23 s on 4 vCPUs (Intel Xeon).", "Together these used 9.3 vCPU-minutes."]}}